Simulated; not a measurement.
{"formula": "LaCeH2Se2", "space_group": "P-6m2", "property": "Bader charges", "method": {"name": "r²SCAN, with Bader's analysis of the density", "program": "our DFT code", "known_error": "In our tests on over 100 crystals, our DFT code's and VASP's mean charges of an element differed by 0.01 e in the median, and by about 0.3 e at most, in perchlorates, where our DFT code's match a calculation with all the electrons."}, "notes": ["A Bader charge is not an oxidation state: in a salt it's usually smaller, and in an alloy it also counts how the atoms share the space.", "Our own script averages the atoms' charges, and gives any maximum of the density on a bond between two like atoms of a non-metal or metalloid to those atoms.", "The remaining notes are on the crystal's structure and ground state.", "r²SCAN leaves the 4f electron of trivalent Ce at the Fermi level, which can make an insulator a metal. A partly filled 4f shell has several states in r²SCAN, and a calculation can end in one that is up to 0.1 eV per atom above the lowest.", "Beside the open 4f shell of trivalent Ce, Eu or Yb, the gap in r²SCAN usually opens at the 4f levels, and was 4 to 8 times too narrow in our tests on five oxides.", "r²SCAN can choose the wrong magnetic order, or give one to a crystal that really has none."], "caution": "The crystal's structure or ground state is in some doubt; see the notes after the results.", "values": {"mean_charges_e": {"La": 1.83, "Ce": 1.81, "H": -0.61, "Se": -1.21}, "mean_basin_volumes_Å3": {"La": 20.4, "Ce": 19.8, "H": 8.3, "Se": 29.9}}, "structure": {"cell": {"a": 4.093, "c": 8.038}, "sites": [["La", "1a", 0, 0, 0], ["Ce", "1d", "1/3", "2/3", 0.5], ["H", "1b", 0, 0, 0.5], ["H", "1c", "1/3", "2/3", 0], ["Se", "2i", "2/3", "1/3", 0.2524]], "relaxed_in": "r²SCAN", "starting_structure": "a calculated one from the Open Quantum Materials Database"}, "ground_state": {"method": "r²SCAN", "program": "our DFT code", "energy_above_hull_meV_per_atom": 1, "magnetic_order": "antiferromagnetic", "kind_of_order_is_decided_in_this_method": false}, "notes_on_the_results": {"notes": ["The remaining notes are on the crystal's structure and ground state.", "The magnetic order is undecided, since the states that were compared may fill their orbitals differently."]}, "run_times": {"this_property": ["Our DFT code, r²SCAN single point with Bader charges (24 atoms, 96 k-points, spin-polarised): 1.9 min on 16 vCPUs (Intel Xeon)."]}}